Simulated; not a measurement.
{"material": "amorphous Si₈₉Sr₁₁ oxide", "nominal_atomic_percent": {"O": 65.4, "Si": 30.8, "Sr": 3.81}, "how_its_cells_were_made": "The learned potential PET-MAD-S 1.6 cooled 6 melts of about 101 atoms (starting temperature 3900 to 4500 K) at 86 to 99 K/ps, with its pressure corrected to DFT's, to 45% of their starting temperature, and then to 300 K in a few ps. VASP, in r²SCAN+rVV10 without spin, then relaxed each glass's atoms and volume at 0 K. Springs kept the hot anions from pairing. So fast a quench leaves more disorder than a real glass has, and the composition may really crystallise or unmix.", "cell": "Number 1 of 6. One cell's values scatter about the glass's.", "atoms_in_the_cell": {"O": 66, "Si": 31, "Sr": 4}, "structure": {"method": "A learned potential's quench, last relaxed in r²SCAN+rVV10 by our DFT code.", "cubic_cell_side_angstrom": 11.271, "positions_angstrom": {"O": [[7.37, 0.47, 2.45], [0.93, 5.71, 7.56], [1.58, 8.17, 8.19], [4.99, 3.56, 2.39], [7.44, 0.2, 5.07], [6.07, 7.97, 10.87], [8.59, 5.3, 2.93], [11.18, 3.56, 6.62], [8.44, 6.85, 8.93], [3.08, 3.06, 0.64], [9.16, 2.08, 5.89], [10.82, 3.08, 4.01], [5.52, 3.73, 11.06], [10.51, 7.71, 10.47], [3.65, 9.58, 9.02], [8.14, 8.8, 5.99], [10.56, 5.12, 10.47], [9.36, 10.97, 6.75], [8.32, 9.14, 10.33], [1.86, 9.63, 1.25], [0.59, 9.16, 3.45], [0.05, 6.69, 4.1], [0.01, 6.21, 1.47], [1.86, 0.75, 0.23], [2.91, 6.83, 6.26], [0.8, 3.59, 8.97], [9.13, 4.59, 5.45], [5.29, 10.56, 3.8], [1.87, 5.27, 10.82], [10.76, 10.77, 0.73], [7.56, 6.57, 4.93], [4.86, 8.31, 1.9], [5.55, 1.7, 4.13], [5.05, 1.38, 0.77], [4.28, 3.79, 4.97], [1.19, 10.1, 10.0], [8.83, 6.57, 0.69], [6.8, 4.03, 4.32], [6.44, 10.61, 11.17], [10.74, 8.78, 5.79], [9.29, 8.34, 3.67], [9.85, 8.91, 8.19], [1.42, 2.06, 2.45], [5.11, 11.03, 7.13], [6.43, 6.19, 1.56], [7.92, 4.1, 0.75], [7.26, 1.28, 7.47], [1.45, 4.62, 3.19], [2.71, 3.81, 7.11], [7.38, 1.85, 10.85], [2.1, 7.21, 2.54], [5.14, 7.97, 7.24], [4.76, 7.79, 4.58], [4.27, 6.27, 0.11], [0.54, 3.07, 0.23], [3.25, 6.25, 8.86], [7.49, 4.14, 9.37], [1.95, 2.36, 4.91], [3.54, 9.44, 6.39], [5.4, 1.07, 9.4], [2.39, 7.9, 10.64], [4.73, 2.21, 7.04], [6.79, 8.7, 3.49], [6.19, 9.52, 8.74], [5.23, 4.82, 7.19], [3.26, 9.42, 3.47]], "Si": [[7.13, 3.46, 10.75], [1.19, 3.04, 3.72], [2.94, 6.41, 10.48], [2.2, 9.01, 9.45], [1.2, 4.08, 7.47], [4.75, 9.55, 7.78], [6.51, 0.4, 3.74], [7.86, 8.12, 4.52], [2.0, 8.86, 2.64], [6.06, 0.89, 10.87], [4.06, 7.95, 5.99], [1.73, 2.19, 0.89], [7.98, 5.11, 4.41], [5.67, 1.13, 7.8], [7.9, 5.51, 1.49], [0.68, 4.25, 10.45], [0.93, 6.11, 2.84], [9.5, 9.36, 6.69], [10.35, 6.43, 0.18], [2.17, 6.76, 7.69], [4.65, 2.95, 0.93], [5.38, 7.21, 0.87], [6.71, 9.33, 10.22], [10.83, 8.23, 4.27], [4.28, 3.74, 6.61], [5.41, 3.3, 3.93], [10.12, 3.27, 5.42], [8.27, 0.8, 6.29], [0.98, 10.63, 0.28], [5.0, 8.96, 3.43], [9.27, 8.11, 9.45]], "Sr": [[3.38, 0.37, 5.1], [9.36, 4.82, 8.19], [6.02, 6.17, 8.82], [8.75, 10.11, 1.54]]}}, "density": {"method": "The volume that VASP's r²SCAN+rVV10 gave after the learned potential's quench.", "known_error": "It was 4% from the measured density (root mean square) in 45 oxide glasses and dense films.", "g_per_cm3": 2.64}, "thermal_conductivity": {"method": "Calculated by the harmonic theory of Allen and Feldman, in r²SCAN+rVV10 without spin, by our plane-wave PAW DFT code. That relaxed the cell's atoms again at its volume, to 0.003 eV/Å, and found its force constants by perturbation theory, at 500 eV and Γ. They were interpolated to 4×4×4 wavevectors, with the long-ranged forces of the Born charges. A mode's diffusivity sums its couplings to the others by the heat flux, and we gave that sum's delta function a Gaussian's standard deviation of 1.4 meV, which is four spacings of the lower half of the modes. The modes have Bose–Einstein statistics, and the structure is frozen at every temperature. Anharmonicity, the long free paths of sound waves, any electrons' heat and a film's interfaces are left out.", "known_error": "It usually reads low, and it failed its check on films. For about 55 bulk oxide glasses at room temperature, it gave a median 0.8 of the measured value, and 0.65 to 1.1 for eight in ten. About a quarter of those were measured as diffusivities, which we multiplied by our own heat capacities. For 19 oxide and nitride films the median was 0.8 too, but that range was 0.5 to 1.6, and it predicted the changes between one laboratory's films no better than assuming none. In–Zn and In–Ga–Zn oxides read 0.45 to 0.75, and no oxide of Hf or Zr could be checked. Other temperatures are nearly unchecked, and the cold values can be much lower still, as Si₃N₄'s was at 100 K.", "at_300_k_w_per_m_k": 0.906, "along_x_y_and_z_at_300_k_w_per_m_k": [0.898, 0.971, 0.85], "by_temperature_w_per_m_k": {"100 K": 0.455, "150 K": 0.629, "200 K": 0.751, "250 K": 0.84, "300 K": 0.906, "400 K": 0.998, "500 K": 1.06, "600 K": 1.09}}, "dielectric_response": {"method": "Perturbation theory in r²SCAN+rVV10 by our DFT code, on a shifted 2×2×2 mesh, with the ions' part from the harmonic modes at Γ. One soft mode can dominate that part in a cell.", "known_error": "These weren't themselves checked against measurements. In 356 oxide cells both constants were a median 2% above those of a method in VASP, whose static constant erred by about 25% against measured oxides. That one was 1.6 to 1.8 times too high for five of nine films with much La or Zr, and only 0.4 to 0.6 of the four highest measured constants, those of Nb₂O₅, SrTa₂O₆, LaLuO₃ and a bismuth borate.", "electronic_dielectric_constant": 2.33, "static_dielectric_constant": 5.04, "mean_born_charges_e": {"O": -1.66, "Si": 3.22, "Sr": 2.43}}, "run_times": ["r²SCAN+rVV10 relaxation, perturbation theory with a field and Allen–Feldman sums in our DFT code (101 atoms): 457 s on 16 vCPUs (AMD EPYC)."]}